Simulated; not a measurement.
{"formula": "C14H18N4O3", "space_group": "P-1", "property": "electric field gradients and quadrupole couplings", "method": {"name": "r²SCAN+rVV10", "program": "dft", "known_error": "In our tests on 74 crystals, 83 quadrupole couplings of various elements lay typically 10% from the measured ones, and within 25% four times in five, though small ones can be far off."}, "notes": ["The gradients are for atoms at rest. Vzz is the tensor's principal value of largest size. A coupling is the size of eQVzz/h, for the isotope's tabulated quadrupole moment Q (Stone, IAEA, INDC(NDS)-0833, 2021). A site's number counts its element's sites in the structure's order.", "Our tests had no ²H, and no ¹⁴N in a molecule. Where water or a CH₃, NH₃ or NH₄ group turns, a measured coupling is an average, and can be far smaller.", "The remaining notes are on the crystal's structure and ground state.", "In a crystal of molecules, the gap in r²SCAN+rVV10 was typically 35 to 45% narrower than by G₀W₀ in our tests."], "caution": "Some of these results are doubtful; see the notes after them.", "structure": {"cell": {"a": 7.758, "b": 10.301, "c": 10.489, "alpha": 105.96, "beta": 103.01, "gamma": 111.53}, "sites": [["C", "2i", 0.0073, 0.3138, 0.1326], ["C", "2i", 0.0683, 0.586, 0.2065], ["C", "2i", 0.1172, 0.4602, 0.1464], ["C", "2i", 0.1591, 0.2215, 0.9966], ["C", "2i", 0.1709, 0.684, 0.364], ["C", "2i", 0.1952, 0.8323, 0.4108], ["C", "2i", 0.2228, 0.6236, 0.4612], ["C", "2i", 0.2688, 0.4797, 0.0887], ["C", "2i", 0.2682, 0.1349, 0.5155], ["C", "2i", 0.2711, 0.9206, 0.5564], ["C", "2i", 0.2947, 0.711, 0.607], ["C", "2i", 0.3179, 0.8594, 0.6549], ["C", "2i", 0.3372, 0.5164, 0.6669], ["C", "2i", 0.4037, 0.9842, 0.135], ["H", "2i", 0.0923, 0.4652, 0.8166], ["H", "2i", 0.1086, 0.7098, 0.8222], ["H", "2i", 0.0898, -0.003, 0.9142], ["H", "2i", 0.0927, 0.6596, 0.1474], ["H", "2i", 0.1111, 0.0776, 0.4465], ["H", "2i", 0.1508, 0.8762, 0.3334], ["H", "2i", 0.2023, 0.5082, 0.4224], ["H", "2i", 0.1866, 0.4289, 0.5959], ["H", "2i", 0.2664, 0.1121, 0.866], ["H", "2i", 0.3101, 0.2514, 0.5812], ["H", "2i", 0.3331, 0.908, 0.183], ["H", "2i", 0.3606, 0.1335, 0.4508], ["H", "2i", 0.3504, 0.0696, 0.1443], ["H", "2i", 0.3686, 0.9199, 0.0235], ["H", "2i", 0.3795, 0.4979, 0.7639], ["H", "2i", 0.4137, 0.7117, 0.1783], ["H", "2i", 0.4428, 0.5127, 0.6137], ["H", "2i", 0.5117, 0.6264, 0.0657], ["O", "2i", 0.3041, 0.0668, 0.6134], ["O", "2i", 0.3462, 0.6629, 0.711], ["O", "2i", 0.3837, 0.9451, 0.7972], ["N", "2i", 0.0282, 0.1937, 0.0632], ["N", "2i", 0.1577, 0.0991, 0.9062], ["N", "2i", 0.2851, 0.3601, 0.0112], ["N", "2i", 0.3992, 0.618, 0.1045]], "relaxed_in": "r²SCAN+rVV10", "starting_structure": "a measured one from the Crystallography Open Database"}, "values": {"sites": {"C1": {"Vzz_1e21_V_per_m2": 3.52, "asymmetry": 0.49}, "C2": {"Vzz_1e21_V_per_m2": -0.77, "asymmetry": 0.8}, "C3": {"Vzz_1e21_V_per_m2": -0.88, "asymmetry": 0.46}, "C4": {"Vzz_1e21_V_per_m2": 2.59, "asymmetry": 0.11}, "C5": {"Vzz_1e21_V_per_m2": 2.79, "asymmetry": 0.3}, "C6": {"Vzz_1e21_V_per_m2": 1.23, "asymmetry": 0.38}, "C7": {"Vzz_1e21_V_per_m2": 1.25, "asymmetry": 0.46}, "C8": {"Vzz_1e21_V_per_m2": 3.01, "asymmetry": 0.67}, "C9": {"Vzz_1e21_V_per_m2": 4.56, "asymmetry": 0.04}, "C10": {"Vzz_1e21_V_per_m2": -3.36, "asymmetry": 0.26}, "C11": {"Vzz_1e21_V_per_m2": -3.27, "asymmetry": 0.26}, "C12": {"Vzz_1e21_V_per_m2": 2.72, "asymmetry": 0.55}, "C13": {"Vzz_1e21_V_per_m2": 4.43, "asymmetry": 0.14}, "C14": {"Vzz_1e21_V_per_m2": 4.64, "asymmetry": 0.11}, "H1": {"Vzz_1e21_V_per_m2": 2.71, "asymmetry": 0.03, "isotope": "2H", "quadrupole_coupling_size_MHz": 0.187, "highest_NQR_line_MHz": 0.142}, "H2": {"Vzz_1e21_V_per_m2": 2.69, "asymmetry": 0.06, "isotope": "2H", "quadrupole_coupling_size_MHz": 0.186, "highest_NQR_line_MHz": 0.142}, "H3": {"Vzz_1e21_V_per_m2": 2.86, "asymmetry": 0.21, "isotope": "2H", "quadrupole_coupling_size_MHz": 0.198, "highest_NQR_line_MHz": 0.158}, "H4": {"Vzz_1e21_V_per_m2": 2.7, "asymmetry": 0.03, "isotope": "2H", "quadrupole_coupling_size_MHz": 0.187, "highest_NQR_line_MHz": 0.141}, "H5": {"Vzz_1e21_V_per_m2": 2.66, "asymmetry": 0.09, "isotope": "2H", "quadrupole_coupling_size_MHz": 0.184, "highest_NQR_line_MHz": 0.142}, "H6": {"Vzz_1e21_V_per_m2": 2.88, "asymmetry": 0.11, "isotope": "2H", "quadrupole_coupling_size_MHz": 0.199, "highest_NQR_line_MHz": 0.155}, "H7": {"Vzz_1e21_V_per_m2": 2.93, "asymmetry": 0.1, "isotope": "2H", "quadrupole_coupling_size_MHz": 0.203, "highest_NQR_line_MHz": 0.157}, "H8": {"Vzz_1e21_V_per_m2": 2.64, "asymmetry": 0.08, "isotope": "2H", "quadrupole_coupling_size_MHz": 0.182, "highest_NQR_line_MHz": 0.141}, "H9": {"Vzz_1e21_V_per_m2": 3.74, "asymmetry": 0.15, "isotope": "2H", "quadrupole_coupling_size_MHz": 0.258, "highest_NQR_line_MHz": 0.203}, "H10": {"Vzz_1e21_V_per_m2": 2.85, "asymmetry": 0.1, "isotope": "2H", "quadrupole_coupling_size_MHz": 0.197, "highest_NQR_line_MHz": 0.152}, "H11": {"Vzz_1e21_V_per_m2": 2.73, "asymmetry": 0.08, "isotope": "2H", "quadrupole_coupling_size_MHz": 0.189, "highest_NQR_line_MHz": 0.145}, "H12": {"Vzz_1e21_V_per_m2": 2.67, "asymmetry": 0.09, "isotope": "2H", "quadrupole_coupling_size_MHz": 0.184, "highest_NQR_line_MHz": 0.142}, "H13": {"Vzz_1e21_V_per_m2": 2.72, "asymmetry": 0.08, "isotope": "2H", "quadrupole_coupling_size_MHz": 0.188, "highest_NQR_line_MHz": 0.144}, "H14": {"Vzz_1e21_V_per_m2": 2.76, "asymmetry": 0.09, "isotope": "2H", "quadrupole_coupling_size_MHz": 0.191, "highest_NQR_line_MHz": 0.148}, "H15": {"Vzz_1e21_V_per_m2": 2.75, "asymmetry": 0.09, "isotope": "2H", "quadrupole_coupling_size_MHz": 0.19, "highest_NQR_line_MHz": 0.147}, "H16": {"Vzz_1e21_V_per_m2": 3.77, "asymmetry": 0.17, "isotope": "2H", "quadrupole_coupling_size_MHz": 0.261, "highest_NQR_line_MHz": 0.206}, "H17": {"Vzz_1e21_V_per_m2": 2.68, "asymmetry": 0.09, "isotope": "2H", "quadrupole_coupling_size_MHz": 0.185, "highest_NQR_line_MHz": 0.143}, "H18": {"Vzz_1e21_V_per_m2": 2.73, "asymmetry": 0.23, "isotope": "2H", "quadrupole_coupling_size_MHz": 0.189, "highest_NQR_line_MHz": 0.153}, "O1": {"Vzz_1e21_V_per_m2": 17.4, "asymmetry": 0.73, "isotope": "17O", "quadrupole_coupling_size_MHz": 10.7, "highest_NQR_line_MHz": 2.97}, "O2": {"Vzz_1e21_V_per_m2": 17.5, "asymmetry": 0.7, "isotope": "17O", "quadrupole_coupling_size_MHz": 10.9, "highest_NQR_line_MHz": 3.02}, "O3": {"Vzz_1e21_V_per_m2": -19.6, "asymmetry": 0.86, "isotope": "17O", "quadrupole_coupling_size_MHz": 12.2, "highest_NQR_line_MHz": 3.29}, "N1": {"Vzz_1e21_V_per_m2": -6.64, "asymmetry": 0.48, "Vzz_axis": "at 56° to its shortest bond (to C)", "isotope": "14N", "quadrupole_coupling_size_MHz": 3.28, "highest_NQR_line_MHz": 2.86}, "N2": {"Vzz_1e21_V_per_m2": -7.46, "asymmetry": 0.36, "Vzz_axis": "at 82° to the line to its nearest atom, an H", "isotope": "14N", "quadrupole_coupling_size_MHz": 3.69, "highest_NQR_line_MHz": 3.1}, "N3": {"Vzz_1e21_V_per_m2": -6.12, "asymmetry": 0.78, "Vzz_axis": "at 59° to its shortest bond (to C)", "isotope": "14N", "quadrupole_coupling_size_MHz": 3.03, "highest_NQR_line_MHz": 2.86}, "N4": {"Vzz_1e21_V_per_m2": -7.48, "asymmetry": 0.34, "Vzz_axis": "at 86° to the line to its nearest atom, an H", "isotope": "14N", "quadrupole_coupling_size_MHz": 3.7, "highest_NQR_line_MHz": 3.08}}}, "ground_state": {"method": "r²SCAN+rVV10", "program": "dft", "energy_above_hull_meV_per_atom": 206, "magnetic_order": "none"}, "notes_on_the_results": {"notes": ["By Löwdin's projections, N1's p orbital along the axis of Vzz holds 1.56 electrons, and the two across it 1.22 each on average; N2's p orbital along the axis of Vzz holds 1.68 electrons, and the two across it 1.28 each on average; N4's p orbital along the axis of Vzz holds 1.68 electrons, and the two across it 1.28 each on average. These counts move charge from anions to cations, so they compare only between sites with like neighbours, and to about 0.03 electron. In our tests such counts followed large changes of a gradient, but not always those of about 10%.", "Where the asymmetry is near 1, Vzz's sign and axis say little."]}, "run_times": {"this_property": ["r²SCAN+rVV10 single point with electric field gradients (78 atoms, 60 k-points): 32 s on 16 vCPUs (AMD EPYC).", "r²SCAN+rVV10 single point (78 atoms, 60 k-points): 50 s on 16 vCPUs (AMD EPYC).", "Together these used 22 vCPU-minutes."]}}